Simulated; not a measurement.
{"formula": "CsTlO2", "space_group": "R-3m", "property": "lattice thermal conductivity", "of": {"temperature_K": 600}, "method": {"name": "the phonons' Boltzmann equation with three-phonon, four-phonon and isotope scattering, and wave-like tunnelling between branches, on forces from r²SCAN", "program": "The DFT code, phono3py 4.13 and FourPhonon 1.3, with our own scripts for the force constants", "known_error": "In our tests near 300 K, some in PBEsol, crystals that were too anharmonic for this method or had imaginary modes came out at 0.3 to 4 times the measured value."}, "notes": ["The crystal is taken as perfectly ordered, and any mixing of its elements on one kind of site, as in a solid solution, would usually lower the conductivity, and greatly if their masses differ widely.", "Wavevectors q are in the reciprocal axes of the conventional cell.", "The vibrations are calculated without spin–orbit coupling, which can shift them with such heavy atoms.", "The remaining notes are on the crystal's structure and ground state.", "The gap in r²SCAN is typically 20 to 30% too narrow, by our tests."], "caution": "Some of these results are doubtful; see the notes after them.", "structure": {"cell": {"a": 3.551, "c": 20.112}, "sites": [["Cs", "3a", 0, 0, 0], ["Tl", "3b", 0, 0, 0.5], ["O", "6c", 0, 0, 0.2237]], "relaxed_in": "r²SCAN", "starting_structure": "a calculated one from the Materials Cloud three-dimensional crystals database, as copied in the data set Massive Atomic Diversity"}, "values": {"conductivity_W_per_m_K": null}, "ground_state": {"method": "r²SCAN", "program": "dft", "energy_above_hull_meV_per_atom": 26, "magnetic_order": "none"}, "notes_on_the_results": {"notes": ["The conductivity isn't settled, since in displacements as large as thermal motion's at 600 K the cubic forces are 34.4% of the harmonic ones, and we trust force constants of the lattice at rest only up to 30%. The fitted force constants give no imaginary phonon.", "Its phonons' widths are on average 13.1% of their frequencies, where we trust this perturbation theory only up to 8%. The solution itself came to 1.64 W/(m K), as a mean over directions. That and the figures below may be far off, and count as no values. In our tests, crystals that were too anharmonic mostly came out at 0.4 to 0.9 times their measured conductivities, but CuI at 4 times. The force constants were fitted to the forces in 108 randomly displaced supercells, with Born charges found by perturbation theory with r²SCAN.", "By direction, the solution came to 1.82 W/(m K) in the plane of a and b, and 1.29 along c.", "The heat capacity is 2.21 MJ/(m³ K). In displacements as large as classical thermal motion's, the cubic forces are 34% of the harmonic ones. The strongest bonds set that figure, which says little of a loosely held atom. Over all the modes, most of which carry little heat, the phonons' widths are on average 13.1% of their frequencies. Four-phonon collisions make 16% of the scattering of those that carry the heat.", "Half of the heat is carried by phonons below 65 cm⁻¹, and nine tenths below 186, in a spectrum that reaches 417. Half is carried by free paths of over 3.4 nm, in modes that hold 4.7% of the heat capacity. Half is carried by phonons that are faster than 2.0 km/s, and half by those that live longer than 1.8 ps. These medians follow whichever modes still carry the heat, so more scattering can raise them.", "By frequency, in steps of 50 cm⁻¹ from zero, the shares of the heat are 37, 41, 11, 1, 4 and 2%, with 3% above 300. By branch, counted from the lowest at each wavevector, the first 6 carry 11, 23, 24, 14, 13 and 5%, and the other 6 together 10%.", "These are the 8 modes with the largest shares of the heat on this mesh of 3,969 wavevectors, each with its number of equivalent wavevectors, its frequency, speed and lifetime, and their joint share: branch 3 at q = (0, 1/21, 1/3), ×6, 28 cm⁻¹, 3.6 km/s, 16 ps, 2.3%; branch 3 at q = (0, 0, 1/3), ×2, 22 cm⁻¹, 4.0 km/s, 28 ps, 2.0%; branch 3 at q = (1/21, 0, 0), ×6, 20 cm⁻¹, 3.9 km/s, 11 ps, 1.9%; branch 2 at q = (0, 1/21, 1/3), ×6, 17 cm⁻¹, 2.3 km/s, 24 ps, 1.3%; branch 3 at q = (1/21, 0, 1/3), ×6, 27 cm⁻¹, 3.5 km/s, 8.0 ps, 1.0%; branch 2 at q = (1/21, 0, 0), ×6, 9 cm⁻¹, 1.7 km/s, 31 ps, 1.0%; branch 2 at q = (1/21, 0, 1/3), ×6, 17 cm⁻¹, 2.4 km/s, 15 ps, 0.9%; branch 3 at q = (1/21, 1/21, 1/3), ×12, 38 cm⁻¹, 3.6 km/s, 4.2 ps, 0.9%. The modes nearest Γ also stand for the longer waves that the mesh misses, so their shares, and those of the lowest frequencies, depend on the mesh. The four-phonon rates are sampled at random, so the lifetime and share of a mode that is scattered mostly that way can be far off.", "It would be 17% higher without four-phonon scattering, the same with one isotope of each element, and 3% lower by relaxation times, which treat every collision as resisting the flow. Tunnelling between modes gives 18% of it, or 0.30 W/(m K), which is left out of the shares of the heat above. Our own correction for the longest sound waves, which phono3py's mesh samples poorly, gives 5% of the conductivity. In grains of 100 nm, whose walls scatter every phonon, it is 1.51 W/(m K), or 92% as much. That includes 0.30 W/(m K) of tunnelling, which was calculated again with the walls' scattering added to the modes' widths. Of the heat in those grains, tunnelling aside, half is carried below 70 cm⁻¹ and nine tenths below 201, and the lowest three branches carry 54%. With tunnelling, the conductivity within such a grain is 1.72 W/(m K) along a, 1.72 along b and 1.10 along c. Tunnelling isn't calculated again for the mean values without four-phonon scattering and with one isotope of each element, but is held at 0.30 W/(m K).", "By the fitted force constants, the lowest optical mode at Γ is 52 cm⁻¹, moving the atoms mostly perpendicular to c, with 63% of its kinetic energy on Cs and 35% on Tl; and the lowest mode of the waves that double the cell, at q = (0, 0, 3/2), is 36 cm⁻¹, moving the atoms mostly perpendicular to c, with 91% of its kinetic energy on Tl. Under 40 cm⁻¹ the fit can be off by tens of cm⁻¹, and can hide a weak instability. A mode can be low because its atoms are heavy, so these shares needn't show which atom is held most loosely.", "At 600 K its phonons are strongly damped. Heat then also shifts their frequencies, which is left out, and can change the value by a third or more.", "A separate calculation of its harmonic spectrum, by frozen waves, found no imaginary mode at its own wavevectors.", "The remaining notes are on the crystal's structure and ground state.", "The crystal lies 26 meV per atom above another structure of this formula, one from OQMD in space group C2/c."]}, "run_times": {"this_property": ["Drawing of randomly displaced supercells: 1 s on 4 vCPUs (AMD EPYC).", "r²SCAN single point, 12 runs (32 atoms): from 9 s (18 k-points) to 12 s (24 k-points) on 16 vCPUs (AMD EPYC), summing to 2.0 min.", "r²SCAN single point, 100 runs: from 7 s (16 atoms, 3×3×3 k-mesh) to 21 s (28 atoms, 20 k-points) on 4 vCPUs (AMD EPYC), summing to 21 min.", "r²SCAN DFPT permittivity and Born charges with their ground state (4 atoms, 242 k-points, further k-points of its own for the field's response): 23 s on 4 vCPUs (AMD EPYC).", "phono3py and FourPhonon, phonon Boltzmann transport with three-phonon scattering and randomly sampled four-phonon processes, after a fit of force constants to given forces (4 atoms, 3,969 three-phonon q-points): 3.8 min on 16 vCPUs (AMD EPYC).", "Together these used 3.0 vCPU-hours."]}}